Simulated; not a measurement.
{"formula": "Er2Co3Ge5", "space_group": "C2/c", "property": "orbital make-up of the electronic states", "method": {"name": "r²SCAN, with Löwdin's projections of the states", "program": "our DFT code", "known_error": "In our tests on 61 crystals, our DFT code and VASP agreed within 0.05 eV on a centre and 1 point on a share nine times in ten, but another choice of orbitals often changes a share by 10 to 60% of itself, and typically moves a centre by 0.1 eV, or by 0.3 for an early metal's d and 0.7 for a metal's p."}, "notes": ["Our DFT code projects the states on free atoms' orbitals, made orthogonal by Löwdin's method, and our own script averages over energy, so counts and shares are approximate.", "A shell's centre is the mean energy of the middle 80% of its filled states, over all its element's atoms, and its marks are the means around their 10% and 90% points. Its count includes its share of the bonds, so a formally empty shell has one too.", "Energies are from the Fermi level, and states are counted down to −12 eV, or −17 for Er 5d, Ge 4s and Ge 4p. A shell may have gaps between its marks, so its centre is a mean and needn't be a level. Weight in a distant band can pull a mark far out, and the centre too.", "Densities of states are of both spins, and are converged to about 5%, except beside narrow peaks and in dips. Those at the Fermi level are averaged over about 0.1 eV, so beside a steep edge they take in its tail.", "The rest of the states lies in shells that aren't named, such as most elements' outer s, or in no orbital, as between the atoms. Most metals' empty p shells aren't projected on, so their neighbours' counts and shares take in part of that weight.", "The d shell of Er is wide enough to take in part of the neighbours' states, so its weight in the filled states and at the Fermi level can be too high.", "The remaining notes are on the crystal's structure and ground state.", "Er is calculated as trivalent, with its 4f electrons held in the core, so their moment and levels are left out. Its PAW file is pslibrary's, regenerated with an added f projector that was set by agreement with VASP.", "r²SCAN can give a metal moments that are too large, or that the real one lacks, and can choose the wrong order."], "caution": "The crystal's structure or ground state is in some doubt; see the notes after the results.", "values": {"filled_shells": {"Er 5d": {"electrons_per_atom": 2.3, "centre_eV": -3.25, "lower_mark_eV": -9.1, "upper_mark_eV": -0.6}, "Co 3d": {"electrons_per_atom": 8.0, "centre_eV": -1.93, "lower_mark_eV": -3.7, "upper_mark_eV": -0.8}, "Ge 4s": {"electrons_per_atom": 1.4, "centre_eV": -9.23, "lower_mark_eV": -12.0, "upper_mark_eV": -4.5}, "Ge 4p": {"electrons_per_atom": 2.9, "centre_eV": -3.87, "lower_mark_eV": -8.1, "upper_mark_eV": -1.3}}, "states_at_the_fermi_level_per_eV_per_atom": 0.4, "mean_states_per_eV_per_atom_in_ranges_from_the_fermi_level": {"−1.5 to 0 eV": 0.83, "−0.3 to 0 eV": 0.36, "0 to 0.3 eV": 0.4, "0 to 1.5 eV": 0.37}, "shares_at_the_fermi_level_percent": {"Co 3d": 51, "Ge 4p": 23, "Er 5d": 19, "Ge 4s": 3, "the rest": 4}, "states_at_the_fermi_level_per_eV_per_atom_of_its_element": {"Er 5d": 0.38, "Co 3d": 0.67, "Ge 4s": 0.021, "Ge 4p": 0.19}}, "structure": {"cell": {"a": 10.909, "b": 11.677, "c": 5.69, "beta": 119.4}, "sites": [["Er", "8f", 0.2335, 0.139, 0.2325], ["Co", "4e", 0, 0.5044, 0.25], ["Co", "8f", 0.0984, 0.1403, 0.6208], ["Ge", "4e", 0, 0.0095, 0.25], ["Ge", "4e", 0, 0.2705, 0.25], ["Ge", "4e", 0, 0.7157, 0.25], ["Ge", "8f", 0.1688, 0.4073, 0.1734]], "relaxed_in": "r²SCAN", "starting_structure": "a calculated one from the Materials Project"}, "ground_state": {"method": "r²SCAN", "program": "our DFT code", "energy_above_hull_meV_per_atom": 0, "magnetic_order_without_4f_moments": "ferromagnetic", "kind_of_order_is_decided_in_this_method": false}, "notes_on_the_results": {"notes": ["Within 1.5 eV of the Fermi level the density of states, per eV and atom and averaged over about 0.1 eV, is highest (1.60) at the lower end of that range. Within 1.5 eV of the Fermi level it is lowest (0.31) at +0.60 eV.", "The remaining notes are on the crystal's structure and ground state.", "The magnetic order is undecided, since the lowest states are too close to rank with confidence."]}, "run_times": {"this_property": ["Our DFT code, r²SCAN single point with density of states (20 atoms, 175 k-points, 1,053-point k-mesh for the density of states, spin-polarised): 5.6 min on 16 vCPUs (AMD EPYC)."]}}